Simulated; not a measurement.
{"formula": "Rb4PaU3S8", "space_group": "R-3m", "property": "Bader charges", "method": {"name": "r²SCAN+rVV10, with Bader's analysis of the density", "program": "our DFT code", "known_error": "In our tests on over 100 crystals, our DFT code's and VASP's mean charges of an element differed by 0.01 e in the median, and by about 0.3 e at most, in perchlorates, where our DFT code's match a calculation with all the electrons."}, "notes": ["A Bader charge is not an oxidation state: in a salt it's usually smaller, and in an alloy it also counts how the atoms share the space.", "Our own script averages the atoms' charges, and gives any maximum of the density on a bond between two like atoms of a non-metal or metalloid to those atoms.", "Electrons between the atoms, as in an electride, count as an atom's unless the density has a maximum there.", "The values leave out spin–orbit coupling.", "The remaining notes are on the crystal's structure and ground state.", "Few compounds of Pa have been made, so a missing competing phase is likelier than usual.", "A partly filled 5f shell has several states in r²SCAN, and a calculation can end in one that is up to 0.1 eV per atom above the lowest, with another gap and another ranking of the magnetic orders.", "The ground state's moments on protactinium and uranium are the spins alone, without the orbital moments that spin–orbit coupling brings. The real moments on protactinium and uranium, and their order, may be quite different, or they may vanish.", "r²SCAN puts the filled 5f levels of protactinium and uranium too high and the empty ones too low, which can close a gap.", "r²SCAN+rVV10 can give a metal moments that are too large, or that the real one lacks, and can choose the wrong order."], "caution": "The crystal's structure or ground state is in some doubt; see the notes after the results.", "structure": {"cell": {"a": 8.147, "c": 23.198}, "sites": [["Rb", "3a", 0, 0, 0], ["Rb", "9e", 0.5, 0, 0], ["Pa", "3b", 0, 0, 0.5], ["U", "9d", 0.5, 0, 0.5], ["S", "6c", 0, 0, 0.234], ["S", "18h", 0.1645, 0.8355, 0.5667]], "relaxed_in": "r²SCAN+rVV10", "starting_structure": "a calculated one from the Alexandria database"}, "values": {"mean_charges_e": {"Rb": 0.78, "Pa": 2.07, "U": 1.88, "S": -1.35}, "mean_basin_volumes_Å3": {"Rb": 27.2, "Pa": 21.2, "U": 21.7, "S": 31.2}}, "ground_state": {"method": "r²SCAN+rVV10", "program": "our DFT code", "energy_above_hull_meV_per_atom": 12, "magnetic_order": "antiferromagnetic", "kind_of_order_is_decided_in_this_method": false}, "notes_on_the_results": {"notes": ["The remaining notes are on the crystal's structure and ground state.", "The magnetic order is undecided, since the lowest states are too close to rank with confidence.", "Spin–orbit coupling takes the ground state's density of states at the Fermi level from 0.39 to 0.53 per eV per atom."]}, "run_times": {"this_property": ["Our DFT code, r²SCAN+rVV10 single point with Bader charges (32 atoms, 256 k-points, spin-polarised): 24 min on 16 vCPUs (Intel Xeon)."]}}